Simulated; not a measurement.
{"formula": "Rb3OsH7", "space_group": "Fmm2", "property": "band gap", "method": {"name": "HSE06, without phonons or spin–orbit coupling, but for the values that name the coupling", "program": "dft", "known_error": "In our tests on 13 compounds of Ru, Rh or Os without moments, to which it gave under 2.3 eV, HSE06's gap was always wider than the measured one, by 0.35 eV on average."}, "notes": ["If this gap lies between the filled and the empty d levels of Os, excitations within that shell can absorb light far below it.", "The change that spin–orbit coupling makes to the gap is from HSE06 made self-consistent with it.", "Coordinates of k are in the reciprocal axes of the conventional cell."], "structure": {"cell": {"a": 8.652, "b": 9.255, "c": 8.478}, "sites": [["Rb", "4a", 0, 0, 0], ["Rb", "8b", 0.25, 0.25, 0.2369], ["Os", "4a", 0, 0, 0.4822], ["H", "4a", 0, 0, 0.6812], ["H", "8c", 0, 0.1871, 0.4825], ["H", "8d", 0.1102, 0, 0.3218], ["H", "8d", 0.1859, 0, 0.5387]], "relaxed_in": "r²SCAN", "starting_structure": "a calculated one from the Alexandria database"}, "values": {"band_gap_eV": 3.87, "gap_type": "indirect", "valence_top_at": "zone-boundary point k = (0, 0, 1)", "conduction_bottom_at": "zone-boundary point k = (0, 1, 0)", "least_direct_gap_eV": 3.91, "least_direct_gap_at": "zone-boundary point k = (0, 1, 0)", "band_gap_with_spin_orbit_eV": 3.73, "gap_type_with_spin_orbit": "indirect, but nearly direct", "least_direct_gap_with_spin_orbit_eV": 3.74}, "ground_state": {"method": "r²SCAN", "program": "dft", "energy_above_hull_meV_per_atom": 0, "band_gap_eV": 3.03, "band_gap_with_spin_orbit_eV": 2.91, "magnetic_order": "none"}, "run_times": {"this_property": ["HSE06 single point with band energies, 2 runs (11 atoms, 3×3×3 k-mesh): 8 s (bands at 2 k-points) and 9 s (bands at 5 k-points) on 16 vCPUs (Intel Xeon).", "HSE06+SOC single point with band energies (11 atoms, 3×3×3 k-mesh, bands at 2 k-points): 57 s on 16 vCPUs (Intel Xeon).", "Together these used 20 vCPU-minutes."]}}